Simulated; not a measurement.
{"formula": "BaSiF6", "space_group": "R-3m", "property": "point defect", "of": {"defect": "O on F's site"}, "method": {"name": "r²SCAN supercell at one k-point, searched from several starting structures in PBEsol, relaxed in VASP, given its energies by single points in our DFT code, corrected for its size, and set against HSE06's band edges", "program": "VASP 6.6.1 for the supercells' structures, with our DFT code for their energies, our DFT code for the band edges and the permittivity, and pydefect 0.10.1 for the correction", "known_error": "Twenty-four acceptors' levels were 0.26 eV from measured ones on average, and mostly too deep; formation energies were 0.5 eV off for Schottky and Frenkel pairs, nearly all in halides, and a like calculation of neutral oxygen vacancies was 0.8 eV off. All those tests but the oxygen vacancies' had VASP's energies for the supercells, and not our DFT code's. The cells weren't relaxed again in our DFT code, which would usually change the energies only slightly. A capture's relaxation and emission peak are more sensitive to that."}, "notes": ["Charges from +1 to −1 were calculated, in a supercell of 64 atoms whose images lie 9.5 Å apart. There, at one mean-value k-point, away from Γ, VASP relaxed eleven defect structures with PBEsol, and then, with r²SCAN, the best at each charge that the defect held. A relaxation stops, often at its first step in the second functional, once it is predicted to gain under 4 meV more in the first or 8 meV in the second, and that gain is counted. One that runs out of steps may have up to 50 meV left. The size correction (after Kumagai and Oba) uses a static permittivity of 7.1 to 7.4 by axis.", "Each charge's spin was chosen at a k-point that splits degenerate levels, and in PBEsol unless another came close there, so a higher one may be the true one. Only the nearest neighbours are listed, so longer bonds may be left out. HSE06 often makes so wide a gap too narrow, by a few tenths of an eV or, in the widest, by over 2 eV, so levels may lie further from one edge or both than is given, and one just inside the true gap may be missed. The edges' error also passes into the formation energies of charged states, and of those with a shallow or localised carrier.", "The remaining notes are on the crystal's structure and ground state.", "The gap of a halide in r²SCAN is typically 25 to 35% too narrow, by our tests."], "values": {"host_band_gap_eV": 10.16, "stable_charges": [1, 0, -1], "transition_levels": [{"charges": "+1/0", "above_valence_band_eV": 1.51, "below_conduction_band_eV": 8.65}, {"charges": "0/-1", "above_valence_band_eV": 4.4, "below_conduction_band_eV": 5.77}], "formation_energy_with_fermi_level_at_valence_band_top_eV": {"+1": null, "0": 1.97, "-1": 6.36}, "formation_energy_with_fermi_level_in_mid_gap_eV": 1.28, "growth_for_these_energies": {"favours_the_defect": "most", "chemical_potentials_from_elements_at_0_K_eV": {"O": -1.1, "F": -2.83}, "in_equilibrium_with": ["O₂ gas at 1000 K and 1 bar", "solid BaF₂ from the Materials Project", "solid SiO₂ from the Materials Project"]}, "unpaired_electrons": {"+1": null, "0": 1, "-1": 0}, "capture_of_a_carrier": {"charge_before": 0, "captures": "electron", "zero_phonon_line_eV": 5.77, "relaxation_energy_eV": null, "mean_phonon_energy_meV": null, "huang_rhys_factor": null, "classical_barrier_to_nonradiative_capture_eV": null, "emission_peak_if_radiative_eV": null, "emission_width_at_300_K_eV": null}}, "structure": {"cell": {"a": 7.199, "c": 6.981}, "sites": [["Ba", "3a", 0, 0, 0], ["Si", "3b", 0, 0, 0.5], ["F", "18h", 0.1099, 0.8901, 0.643]], "relaxed_in": "r²SCAN", "starting_structure": "a measured one from the Crystallography Open Database"}, "ground_state": {"method": "r²SCAN", "program": "our DFT code", "energy_above_hull_meV_per_atom": 0, "magnetic_order": "none"}, "notes_on_the_results": {"notes": ["Aligned by the mean electrostatic potential, HSE06's valence-band top lies 1.15 eV below r²SCAN's, and its conduction-band bottom 0.25 eV above r²SCAN's, whose gap is 8.77 eV with the supercell's settings. Unless it is said below, a deep level stays put while those edges move, so its depth changes by that edge's shift.", "The formation energies and levels are from single points in our DFT code with r²SCAN, at the same k-point, on the structures that VASP relaxed: the perfect cell's and the defect's at charges of +1, 0 and −1. The elements' energies are our DFT code's too, as the chemical potentials are. The structures, the spins, the orbitals that decide which states count and the relaxation that follows a capture are VASP's. So are r²SCAN's own gap and band edges above, and the energy by which the perfect crystal traps a carrier, which therefore compares only roughly with the energies here.", "At a charge of −1, it has 1 Si at 1.62 Å, where F had 1 Si at 1.69 Å. At a charge of 0, with one unpaired electron and 88% of the atoms' spin on one O, it has 1 Si at 1.74 Å, where F had 1 Si at 1.69 Å. At a charge of +1, with two unpaired electrons and 79% of the atoms' spin on one O, it has 1 Si at 1.86 Å and 2 F at 2.27 Å, where F had 1 Si at 1.69 Å and 2 F at 2.42 Å, and lies 0.4 Å off the site.", "At a charge of 0 the defect can capture an electron from the conduction-band bottom, which frees 5.77 eV. The energy that the atoms then give to phonons is too sensitive to the small forces that were left on the initial structure, so it isn't given, and nor is what follows from it. Any error in HSE06's gap passes into these energies. The electron is taken from its band's edge, though by this method it first traps itself in this crystal, by 0.97 eV, which would lower the zero-phonon line by as much.", "F₂ and O₂ are taken as no richer than at 1000 K and 1 bar, and all else is at 0 K. With the Fermi level less than 3.80 eV below the conduction-band bottom its energy is below zero, so it would form until it had pushed the Fermi level back.", "With two or more holes, this defect may have a lower structure than the search found, since the atoms around it can then bond or move in more ways than were tried. So the values that this is likeliest to change aren't given, and the others are for the structures that were found."]}, "run_times": {"this_property": ["Our DFT code, r²SCAN single point, 5 runs: from 5 s (8 atoms, 100 k-points) to 64 s (64 atoms, 1 k-point, spin-polarised) on 4 vCPUs, summing to 2.7 min.", "Our DFT code, HSE06 single point (8 atoms, 54 k-points): 10 s on 16 vCPUs (AMD EPYC).", "Our DFT code, r²SCAN single point with band energies (8 atoms, 160 k-points, bands at 4 k-points): 6 s on 4 vCPUs (AMD EPYC).", "Our DFT code, r²SCAN DFPT Γ-point phonons, permittivity and Born charges with their ground state (8 atoms, 100 k-points, further k-points of its own for the field's response): 11 s on 16 vCPUs (AMD EPYC).", "pydefect, finite-size charge corrections, 12 runs: 2 to 3 s each on 4 vCPUs (AMD EPYC), summing to 26 s.", "Its runs, timed or not, include those on the perfect crystal, and any on an element, but not those behind its hull of competing phases."]}}